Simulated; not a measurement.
{"formula": "SrGeO3", "space_group": "Pm-3m", "property": "relaxed structure and ground state", "method": {"name": "PBEsol", "program": "dft", "in_general": "The crystal is relaxed with density functional theory in a plane-wave PAW code, using PBEsol, a GGA functional, with spin. DFT starts from a learned potential's guess (PET-MAD or PET-OMat) where that lies near the starting structure, and from the starting structure too where the guess goes far. A few collinear magnetic orders are tried wherever a moment survives, and the relaxation keeps the starting symmetry unless such an order lowers it. All this is at 0 K, for perfectly ordered crystals, without zero-point energy, spin–orbit coupling, a Hubbard U or long-range dispersion forces."}, "values": {"volume_Å3_per_atom": 11.0, "density_g_per_cm3": 6.29, "formation_energy_eV_per_atom": -2.319, "band_gap_eV": 0.23, "least_direct_gap_eV": 1.01, "magnetic_order": "none"}, "structure": {"cell": {"a": 3.803}, "sites": [["Sr", "1a", 0, 0, 0], ["Ge", "1b", 0.5, 0.5, 0.5], ["O", "3c", 0, 0.5, 0.5]], "relaxed_in": "PBEsol", "starting_structure": "a measured one from the Crystallography Open Database", "before_relaxation": {"space_group": "Pm-3m", "cell": {"a": 3.797}, "sites": [["Sr", "1a", 0, 0, 0], ["Ge", "1b", 0.5, 0.5, 0.5], ["O", "3c", 0, 0.5, 0.5]]}}, "measured": ["Measured at 298 K: a = 3.797 Å (Nakatsuka et al., Journal of Mineralogical and Petrological Sciences 113, 280, 2018; COD 1551299). That crystal was made under high pressure. The relaxed volume is 0.5% larger."], "notes_on_the_results": {"notes": ["Relaxed SrGeO₃: space group Pm-3m, 5 atoms in the primitive cell, 11.00 Å³ per atom, 6.29 g/cm³", "Neighbours: Sr has 12 O at 2.69 Å [SrO₁₂ cuboctahedron]. Ge has 6 O at 1.90 Å [GeO₆ octahedron]. O has 2 Ge at 1.90 Å (180° apart) and 4 Sr at 2.69 Å. The shortest Sr–Ge distance is 3.29 Å, Sr–Sr 3.80 Å and Ge–Ge 3.80 Å.", "Formation energy: −2.319 eV per atom, from fcc Sr (space group Fm-3m), Ge (space group Fd-3m) and O₂ molecules.", "Magnetism: no moments survive from a start with parallel spins.", "Band gap (PBEsol): 0.23 eV, indirect, from R to Γ. The least direct gap is 1.01 eV, at Γ."]}, "run_times": {"this_calculation": ["The learned potential PET-MAD, first guess at the structure, which DFT may not use (5 atoms): 11 s on 4 vCPUs (Intel Xeon).", "PBEsol single point, 4 runs (5 atoms): from 4 s (686 k-points) to 5 s (256 k-points, spin-polarised) on 4 vCPUs (AMD EPYC), summing to 17 s.", "PBEsol relaxation (5 atoms, 500 k-points, 5 steps): 6 s on 4 vCPUs (AMD EPYC).", "PBEsol single point with band energies, 2 runs (5 atoms, 500 k-points): 4 s (bands at 4 k-points) and 5 s (bands at 85 k-points) on 4 vCPUs (AMD EPYC).", "Together these used 2.9 vCPU-minutes."]}}